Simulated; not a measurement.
{"formula": "AgGaCr2O8·2H2O", "space_group": "P-1", "property": "effective masses", "method": {"name": "r²SCAN without spin–orbit coupling or phonons, as the bare bands' conductivity masses, averaged over each edge's carriers at 300 K", "program": "The DFT code and BoltzTraP2 26.3.1"}, "notes": ["A carrier's mass is the harmonic mean over directions.", "The distance to the next band is the least at one k-point, among the states within 0.1 eV of the edge.", "A density-of-states mass gives the effective density of states at 300 K, and can lie under the conductivity mass where a band isn't parabolic.", "Coordinates of k are in the reciprocal axes of the conventional cell.", "The remaining notes are on the crystal's structure and ground state.", "The gap in r²SCAN is typically 20 to 30% too narrow, by our tests."], "caution": "Some of these results are doubtful; see the notes after them.", "values": {"electron_mass_mₑ": 4.0, "electron_masses_by_direction_mₑ": {"at 15° from [1−10]": 2.7, "at 18° from the normal to the ab plane": 4.3, "at 9° from [110]": 6.4}, "electron_density_of_states_mass_mₑ": 4.8, "effective_density_of_conduction_states_at_300_K_per_cm3": 2.6e+20, "conduction_bottom_at": "zone-boundary point k = (0.5, 0, 0)", "distance_to_the_next_conduction_band_eV": 0.2, "hole_mass_mₑ": 13, "hole_masses_by_direction_mₑ": {"at 23° from [110]": 7.8, "at 15° from b": 13, "at 10° from the normal to the ab plane": 42}, "hole_density_of_states_mass_mₑ": 10, "effective_density_of_valence_states_at_300_K_per_cm3": 8.3e+20, "valence_top_at": "zone-boundary point k = (0.5, 0, −0.5)", "distance_to_the_next_valence_band_eV": 0.68}, "structure": {"cell": {"a": 5.423, "b": 5.892, "c": 7.229, "alpha": 111.58, "beta": 90.4, "gamma": 116.31}, "sites": [["Ag", "1a", 0, 0, 0], ["Ga", "1b", 0, 0, 0.5], ["Cr", "2i", 0.4036, 0.7718, 0.1964], ["O", "2i", 0.1694, 0.3977, 0.5665], ["O", "2i", 0.2401, 0.0713, 0.7417], ["O", "2i", 0.2721, 0.486, 0.2281], ["O", "2i", 0.2837, 0.9813, 0.3377], ["O", "2i", 0.3138, 0.7028, 0.9624], ["H", "2i", 0.2358, 0.4702, 0.464], ["H", "2i", 0.2551, 0.5367, 0.7072]], "relaxed_in": "r²SCAN", "starting_structure": "a calculated one from the Open Quantum Materials Database"}, "ground_state": {"method": "r²SCAN", "program": "dft", "energy_above_hull_meV_per_atom": 0, "magnetic_order": "none"}, "notes_on_the_results": {"notes": ["The gap of these bands, 1.56 eV, is well under HSE06's with spin–orbit coupling, 2.66, so their edges may be other states than the real ones, or have other shapes."], "on_the_method": {"known_error": "We have no test on bands as narrow as its electrons' and holes', whose masses depend strongly on the functional, and whose real carriers often hop as small polarons."}}, "run_times": {"this_property": ["r²SCAN single point with band energies, 4 runs (18 atoms, 60 k-points): from 10 s (bands at 162 k-points) to 18 s (bands at 320 k-points) on 16 vCPUs, summing to 56 s.", "r²SCAN single point with band energies (18 atoms, 60 k-points, bands at 21 k-points): 9 s on 4 vCPUs (AMD EPYC).", "BoltzTraP2, band interpolation and Boltzmann transport (18 atoms, 4 bands, 448 irreducible k-points): 9 s on 4 vCPUs (Intel Xeon).", "Together these used 16 vCPU-minutes."]}}